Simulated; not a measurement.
{"formula": "Ni7SnP2", "space_group": "I4/mmm", "property": "relaxed structure and formation energy", "method": {"name": "r²SCAN", "program": "dft", "known_error": "On compounds other than oxides and halides in our tests, it missed measured formation enthalpies by 0.06 eV per atom and volumes by 1.6% on average. Its competing phases and elements may have used any of our builds. Put on one zero, their energies agreed within 0.13 meV per atom in nine of ten, but about one magnetic run in fifty ended in another state."}, "notes": ["A learned potential took the relaxation's first steps, and DFT finished it. No distortion of lower symmetry was looked for, except any that an order of spins or orbitals brings, so the crystal may be unstable against one.", "The values with spin–orbit coupling rest on a further run, with no atom moved and the spins started along c. All the others leave it out.", "The hull is built from a list of measured and predicted phases of these elements, in the same method. Most of those were relaxed by a learned potential and then loosely by DFT, which in a few left the potential's cell as it was.", "In our tests the cohesive energies of 22 transition metals missed by 0.4 eV per atom on average, and a compound carries its elements' errors in proportion.", "The states at the Fermi level are averaged over about 0.1 eV.", "A label such as Ni1 counts that element's sites, in the structure's order.", "Our list of phases has no other structure of this formula, so none was compared.", "r²SCAN puts grey tin, the reference for Sn, about 0.1 eV per atom too far below white tin, the metal (against the real difference in Mehl et al., arXiv:2010.07168). So a metal's formation energy can be about 0.1 eV too high for each Sn atom, as our fit to measured intermetallics also finds, with a wide scatter. That changes its energy above the hull only where elemental Sn is a competing phase."], "caution": "Some of these results are doubtful; see the notes after them.", "structure": {"cell": {"a": 3.676, "c": 17.788}, "sites": [["Ni", "2a", 0, 0, 0], ["Ni", "4d", 0, 0.5, 0.25], ["Ni", "8g", 0, 0.5, 0.1062], ["Sn", "2b", 0, 0, 0.5], ["P", "4e", 0, 0, 0.175]], "relaxed_in": "r²SCAN", "before_relaxation": {"source": "a calculated one from the Alexandria database", "space_group": "I4/mmm", "cell": {"a": 3.716, "c": 17.961}, "sites": [["Ni", "2a", 0, 0, 0], ["Ni", "4d", 0, 0.5, 0.25], ["Ni", "8g", 0, 0.5, 0.1066], ["Sn", "2b", 0, 0, 0.5], ["P", "4e", 0, 0, 0.1753]]}}, "values": {"formation_energy_eV_per_atom": -0.405, "energy_above_hull_meV_per_atom": 6, "cohesive_energy_eV_per_atom": 4.67, "band_gap_eV": 0.0, "states_at_fermi_level_per_eV_per_atom": 0.58, "unenhanced_sommerfeld_coefficient_mJ_per_K2_per_mol_of_atoms": 1.37, "density_g_per_cm3": 8.17, "volume_Å3_per_atom": 12.02, "magnetic_order": "ferromagnetic", "kind_of_order_is_decided_in_this_method": false, "net_moment_μB_per_formula_unit": 0.26, "formation_energy_with_spin_orbit_eV_per_atom": -0.404, "band_gap_with_spin_orbit_eV": 0.0, "states_at_fermi_level_with_spin_orbit_per_eV_per_atom": 0.58, "dimensions_of_bonding": 3, "is_polar": false, "nearest_neighbours_Å": {"Ni–P": 2.21, "Ni–Sn": 2.6}, "neighbours": {"Ni1": "4 Sn at 2.60 Å and 8 Ni at 2.64 Å [cuboctahedron]", "Ni2": "4 P at 2.27 Å and 6 Ni (2 at 2.56 and 4 at 2.60 Å) [NiP₄ tetrahedron]", "Ni3": "2 P at 2.21 Å (113° apart), 7 Ni (1 at 2.56, 4 at 2.60 and 2 at 2.64 Å) and 2 Sn at 2.64 Å", "Sn": "12 Ni (4 at 2.60 and 8 at 2.64 Å) [cuboctahedron]", "P": "8 Ni (4 at 2.21 and 4 at 2.27 Å) [PNi₈ cube]"}, "shortest_distances_of_other_pairs_Å": {"Sn–Sn": 3.68}, "lowest_mixture_of_other_formulas": [{"formula": "Ni10SnP3", "space_group": "P-3m1", "share_of_atoms": 0.9, "formation_energy_eV_per_atom": -0.424, "structure_is_from": "the Materials Project"}, {"formula": "Ni6Sn5", "space_group": "C2/c", "share_of_atoms": 0.079, "formation_energy_eV_per_atom": -0.226, "structure_is_from": "our own calculations"}, {"formula": "Ni2P", "space_group": "Fm-3m", "share_of_atoms": 0.021, "formation_energy_eV_per_atom": -0.524, "structure_is_from": "Alexandria"}], "energy_above_that_mixture_meV_per_atom": 6}, "notes_on_the_results": {"notes": ["Its moments are too faint for the states to be ranked, so the kind of order isn't decided.", "Through its 4 P, Ni2 shares edges with 6 Ni, and corners with 16 Ni (Ni–P–Ni 108 to 178°). Through its 2 P, Ni3 shares an edge with 1 Ni, and corners with 12 Ni (Ni–P–Ni 72 to 178°). That count leaves out Sn.", "The formation energy is relative to ferromagnetic fcc Ni, grey Sn and black P (measured enthalpies usually start from red P or else from white P, which lies higher).", "The Ni₂P in the mixture lies 33 meV per atom below a measured form, which is in space group P-62m (COD 1537576).", "The relaxed crystal is itself among the listed phases, one from Alexandria.", "DFT often gives a metal weak moments that the real one lacks, so this one's may not be real."]}, "run_times": {"relaxation_and_ground_state": ["The learned potential PET-OMat, first guess at the structure, which DFT may not use (10 atoms): 8 s on 4 vCPUs (Intel Xeon).", "r²SCAN single point, 10 runs: from 5 s (10 atoms, 256 k-points, light settings) to 57 s (10 atoms, 800 k-points, spin-polarised) on 4 vCPUs, summing to 3.4 min.", "r²SCAN single point (10 atoms, 256 k-points, spin-polarised, light settings): 3 s on one H100 GPU.", "r²SCAN relaxation, 2 runs (10 atoms, 400 k-points, spin-polarised): 29 s (7 steps) and 57 s (6 steps) on 4 vCPUs.", "r²SCAN single point with band energies (10 atoms, 800 k-points, bands at 184 k-points, spin-polarised): 64 s on 4 vCPUs (Intel Xeon 6975P-C).", "r²SCAN single point with density of states, 2 runs (10 atoms, 144 k-points, 1,152-point k-mesh for the density of states, spin-polarised): 14 s each on 4 vCPUs (AMD EPYC).", "r²SCAN+SOC single point with density of states (10 atoms, 144 k-points, 1,152-point k-mesh for the density of states): 13 s on one H100 GPU.", "Together these used 26 vCPU-minutes and 16 s of an H100."]}}